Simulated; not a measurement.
{"fragment": "PF3", "formula": "PF3", "face": "δ-Ni₂Si(100)", "about": "Part of a network of reactions for the thermal atomic layer deposition of Ni2Si on itself. The slab was cut from the crystal at rev-vdW-DF2's lattice (a = 5.016, b = 3.715, c = 7.040 Å), and is 6.9 Å thick, with its lowest 44% of atoms held and Ni outermost. In rev-vdW-DF2 it had the lowest surface energy, by only 1 to 3%, of 57 endings of 9 low-index faces that aren't polar, each in its smallest cell, at chemical potentials midway between those of the film's equilibria with its two neighbouring solids. In rev-vdW-DF2's tests of this slab with Cl, CO and an adatom, a finer k-mesh than the energies' moved an energy of adsorption by up to 0.007 eV (0.5%), a wider cell (where the site was the same) by 0.009 eV (0.7%), and more held layers by 0.07 eV (5.0%), where the percentages are of those energies' mean size. The film is taken to be this form of the crystal, though it may grow in another, or be amorphous.", "method": "Plane-wave PAW DFT. rev-vdW-DF2 made the structures and vibrations, from starts that learned potentials proposed, and r²SCAN+rVV10, optB88-vdW and RPBE are single points on those structures. optB88-vdW is close kin to rev-vdW-DF2, so their agreement shows little, and RPBE has no dispersion, so it binds large fragments too weakly. A star marks what is adsorbed. Each fragment is alone in its cell on a clean face, where a film that grows is crowded and rough. Energies are electronic, with no zero-point energy unless they say so. The slab is Ni48Si24, with its lowest 32 atoms held, in a cell of 1.05 nm² by 22.5 Å, with a dipole correction. Its k-mesh is 2×2 shifted for structures and 3×3 for energies, which are extrapolated from a Gaussian smearing of 0.2 eV. Each energy had a search for lower electronic states. rev-vdW-DF2's also tested for a magnet, and the other methods have spin only where it found one. Free molecules and solids were relaxed in rev-vdW-DF2 too, in cells and meshes of their own, and each method has one cutoff for them and the slab. Atoms count as bonded within 1.22 times the sum of their covalent radii plus 0.1 Å, and hollows of different stacking aren't told apart. Wavenumbers are with the slab held still, so by the reduced mass the stretch of a bond to one of its atoms is too low, by up to about half where that atom is much the lighter.", "search": "The learned potential PET-MAD relaxed 112 starts, which were made by docking it at random sites. It then tried 64 changes to the lowest. Another learned potential relaxed 144 more starts. DFT relaxed 5 of the proposed structures.", "known_errors": ["Against 9 binding energies of H, O and small molecules on Ru, Rh and Ir, derived from measurements, the mean absolute error was 0.33 eV (29% of the mean size) in rev-vdW-DF2, 0.49 (43%) in r²SCAN+rVV10, 0.33 (29%) in optB88-vdW and 0.29 (25%) in RPBE. In rev-vdW-DF2, all of them were too strong. RPBE's error is mostly that of NH₃ and two alkanes, which it binds too weakly or not at all. In rev-vdW-DF2, 7 differences between them of over 0.2 eV (0.61 on average) were 25% off, and 100% had the right sign. So rev-vdW-DF2 missed our pass mark (0.2 eV and 25%, with differences under 50% off and 85% right in sign). Trends between faces are barely tested. No measured case had a halogen, a precursor or a large ligand, or was on Mo or a compound.", "A random 75 early fragments were searched again, about three times as hard and from another seed. In rev-vdW-DF2 that found a state over 0.1 eV lower (3% of a mean formation energy) in 6 of them, by at most 0.8 eV. The larger ones among them had had about 50 to 65 starts on PET-MAD, where later ones have 112."], "first_starts_that_became_something_else_on_PET-MAD": {"PF2* + F*": 15}, "adsorption_energy_eV": {"reaction": "PF3(g) → PF3*", "rev-vdW-DF2": -1.64, "r²SCAN+rVV10": -1.98, "optB88-vdW": -1.62, "RPBE": -1.16, "range": "0.82 eV, 51% of their mean size (0.36 eV without RPBE)", "signs": "agree"}, "formation_energy_eV": {"reaction": "3 HF(g) + PH3(g) → PF3* + 3 H2(g)", "rev-vdW-DF2": -3.04, "r²SCAN+rVV10": -3.37, "optB88-vdW": -3.17, "RPBE": -2.18, "range": "1.19 eV, 40% of their mean size (0.33 eV without RPBE)", "signs": "agree"}, "desorption": {"about": "Whole, by detailed balance with an ideal gas, assuming that every collision sticks with no barrier, on 15 sites a nm². It may react sooner. The adsorbate's atoms vibrate harmonically on a rigid slab, with imaginary modes and those under 50 cm⁻¹ raised to that, which understates the entropy of what is loosely bound.", "°C": [200, 300, 400], "rev-vdW-DF2_zero_point_change_on_adsorbing_eV": 0.05, "free_energy_of_adsorption_at_10_Pa_eV": {"rev-vdW-DF2": [-0.37, -0.13, 0.12], "r²SCAN+rVV10": [-0.71, -0.47, -0.22], "optB88-vdW": [-0.36, -0.11, 0.13], "RPBE": [0.1, 0.35, 0.59]}, "log10_rate_constant_per_s": {"rev-vdW-DF2": [0.0, 2.8, 4.7], "r²SCAN+rVV10": [-3.6, -0.2, 2.2], "optB88-vdW": [0.1, 2.9, 4.8], "RPBE": [5.0, 7.0, 8.3], "range": [8.6, 7.2, 6.1], "range_without_RPBE": [3.7, 3.1, 2.6]}}, "in_rev-vdW-DF2": {"bonded": "P to 1 Ni", "bonds_to_the_slab_Å": {"P2–Ni(s)": [2.07]}, "own_bonds_Å": {"F1–P2": 1.58, "P2–F3": 1.58, "P2–F4": 1.58}, "bader_charge_e": -0.02, "bader_charges_e": {"F1": -0.8, "P2": 2.37, "F3": -0.8, "F4": -0.8}, "work_function_eV": {"clean": 4.95, "with_it": 5.18}, "d_band_centre_of_the_bonded_atoms_when_clean_eV": -1.33, "largest_move_of_a_slab_atom_Å": 0.08, "wavenumbers_cm-1": "20 26 28 173 175 186 343 343 484 817 820 824", "structure_Å": "F1 0.00 0.00 2.89; P2 -0.38 1.34 2.14; F3 0.55 2.32 2.97; F4 -1.73 1.64 2.90; Ni(s) -0.35 1.39 0.08"}, "run_times": ["a search for a fragment's poses with the learned potential PET-MAD (76 atoms): 538 s on 16 vCPUs (AMD EPYC).", "relaxations with a learned potential, and not DFT (76 atoms): 25 s on one shared H100.", "rev-vdW-DF2 relaxation of a slab, 6 runs (72 to 76 atoms): 23 to 132 s each on 16 vCPUs (AMD EPYC).", "rev-vdW-DF2 single point on a slab, with a search for lower electronic states, 3 runs (72 to 76 atoms): 21 to 212 s each on 16 vCPUs (AMD EPYC).", "r²SCAN+rVV10 single point on a slab, with a search for lower electronic states, 2 runs (72 to 76 atoms): 89 to 407 s each on 16 vCPUs (AMD EPYC, Intel Xeon).", "optB88-vdW single point on a slab, with a search for lower electronic states, 2 runs (72 to 76 atoms): 32 to 62 s each on 16 vCPUs (AMD EPYC, Intel Xeon).", "RPBE single point on a slab, with a search for lower electronic states, 2 runs (72 to 76 atoms): 26 to 28 s each on 16 vCPUs (AMD EPYC).", "rev-vdW-DF2 force constants of an adsorbate by finite differences in the DFT code (76 atoms): 290 s on 16 vCPUs (AMD EPYC)."]}